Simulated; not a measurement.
{"title": "Fe dissolved in Mo₃Al", "series": ["Fe in intermetallic compounds, on a host atom's site", "Guests in Mo₃Al, on the Al site", "Guests in Mo₃Al, on the Mo site"], "method": "Plane-wave PAW DFT in our DFT code, in a neutral periodic cell of the ideal crystal, of fixed size, at 0 K, with no zero-point energy or spin–orbit coupling. The learned potential PET-MAD-S 1.6 proposed starting structures, and gives none of the values. r²SCAN relaxed them with quicker settings: a 2×2×2 k-mesh, a smearing of 0.2 eV, coarser grids, larger cores for a host's late metals, and plane waves that fade out around 390 eV. r²SCAN's energies are single points at those structures, on a 5×5×5 mesh (interpolated from a coarser one) with that cutoff at 510 eV and a search for lower electronic and magnetic states, and are extrapolated from a smearing of 0.1 eV to none. PBEsol, RPBE and optB86b-vdW gave single points on the coarse mesh, with spin only where r²SCAN has moments and with those structures stretched to each one's own lattice, and take r²SCAN's correction for the mesh. As a second code, VASP repeated r²SCAN's single points on the coarse mesh, at 600 eV and with its own PAW datasets, and takes the same correction. It's left out where its run seems to have lost the guest's moment, or didn't converge.", "definitions": "A solution energy is that of putting one guest atom in the crystal, and is positive where that costs energy. The guest comes from body-centred cubic Fe, whose atoms' moments, in μB, are 2.6 in r²SCAN, 2.1 in PBEsol, 2.2 in RPBE and 2.1 in optB86b-vdW. A removed host atom goes to a reservoir at either of two limits. Each is where the host meets that pure element (body-centred cubic Mo; face-centred cubic Al) or, if that comes first, where the other element's vacancies cost nothing. Each method has its own limits, which are named as in r²SCAN. These are outer bounds, which ignore antisites, the host's other compounds and any that the guest would form. A relaxation volume is by how much the defect would swell a free crystal, from the cell's pressure. The strain energy is roughly what that swelling would take off the solution energy, and hasn't been taken off. A route's highest saddle includes the making of any vacancy, and so is its activation energy in equilibrium, along its easiest direction. Routes and sites that aren't listed aren't compared, and may be lower.", "known_errors": "These solution energies haven't been checked against measurements. In compounds, activation energies were on average 51% off the measured ones, and 9 of 10 were too high. That misses our mark for the values. In tests, a final mesh 1.6 times as dense moved 9 solution energies by 0.03 eV on average (0.9% of their size, and 0.06 eV at most). Cells of twice the size moved 15 solution energies by 0.05 eV on average (1.4% of their size, and 0.19 eV at most). VASP in our DFT code's place moved 9 solution energies by 0.01 eV on average (0.3% of their size, and 0.03 eV at most).", "doubts": ["Some of these results are doubtful; see the notes after them."], "host": {"name": "Mo₃Al", "structure": "Cr₃Si type (A15)", "space_group": "Pm-3n (223)", "r²SCAN lattice constants, Å": [4.947, 4.947, 4.947], "r²SCAN bulk modulus, GPa": 235, "supercell": "128 sites, at least 13.99 Å from their images", "formation energy, eV per atom": {"r²SCAN": -0.26, "PBEsol": -0.24, "RPBE": -0.23, "optB86b-vdW": -0.23, "r²SCAN in VASP": -0.26}, "r²SCAN mean Bader charges, e": {"Mo": -0.39, "Al": 1.17}, "r²SCAN chemical potentials, in eV from the pure elements'": {"Mo-rich": {"Mo": 0.0, "Al": -1.03}, "Al-rich": {"Mo": -0.34, "Al": 0.0}}}, "sites": {"on the Mo site": {"solution energy, eV": {"against pure Mo": {"r²SCAN": 1.12, "PBEsol": 0.88, "RPBE": 0.86, "optB86b-vdW": 0.87, "r²SCAN in VASP": 1.13}, "Mo-rich": {"r²SCAN": 1.12, "PBEsol": 0.88, "RPBE": 0.86, "optB86b-vdW": 0.87, "r²SCAN in VASP": 1.13}, "Al-rich": {"r²SCAN": 0.78, "PBEsol": 0.57, "RPBE": 0.56, "optB86b-vdW": 0.57, "r²SCAN in VASP": 0.78}}, "agreement": "r²SCAN, PBEsol, RPBE and optB86b-vdW put its value against pure Mo from 0.86 to 1.12 eV, a spread of 23% of r²SCAN's value.", "in r²SCAN": {"guest's nearest atoms' distances, Å": {"Mo": [2.48, 2.48, 3.03, 3.03, 3.03, 3.03, 3.03, 3.03, 3.03, 3.03], "Al": [2.72, 2.72, 2.72, 2.72]}, "guest's Bader charge, e": -0.19, "guest's Bader volume, Å³": 13.6, "guest's moment, μB": 2.53, "relaxation volume, Å³": -2.4, "guest's moment in the other methods, μB": {"PBEsol": 0.93, "RPBE": 1.75, "optB86b-vdW": 1.22}, "those distances in the perfect crystal, Å": {"Mo": [2.47, 2.47, 3.03, 3.03, 3.03, 3.03, 3.03, 3.03, 3.03, 3.03], "Al": [2.77, 2.77, 2.77, 2.77]}, "guest's distance from the site, Å": 0.0, "largest move of a host atom, Å": 0.04, "strain energy of the fixed cell, eV": 0.0, "atoms around the guest (x y z from it, Å)": "Mo -2.48 0.00 0.00; Mo 2.48 0.00 0.00; Al 1.22 2.44 0.00; Al -1.22 0.00 -2.44; Al -1.22 0.00 2.44; Al 1.22 -2.44 0.00; Mo -1.25 -2.47 1.23; Mo 1.25 -1.23 2.47; Mo -1.25 2.47 1.23; Mo 1.25 -1.23 -2.47; Mo -1.25 2.47 -1.23; Mo 1.25 1.23 -2.47; Mo 1.25 1.24 2.47; Mo -1.25 -2.47 -1.24"}}, "on the Al site": {"solution energy, eV": {"against pure Al": {"r²SCAN": 1.52, "PBEsol": 1.44, "RPBE": 1.35, "optB86b-vdW": 1.4}, "Mo-rich": {"r²SCAN": 0.49, "PBEsol": 0.48, "RPBE": 0.43, "optB86b-vdW": 0.49}, "Al-rich": {"r²SCAN": 1.52, "PBEsol": 1.44, "RPBE": 1.35, "optB86b-vdW": 1.4}}, "agreement": "r²SCAN, PBEsol, RPBE and optB86b-vdW put its value against pure Al from 1.35 to 1.52 eV, a spread of 11% of r²SCAN's value.", "in r²SCAN": {"guest's nearest atoms' distances, Å": {"Mo": [2.75, 2.75, 2.75, 2.75, 2.75, 2.75, 2.75, 2.75, 2.75, 2.75, 2.75, 2.75]}, "guest's Bader charge, e": -0.09, "guest's Bader volume, Å³": 12.3, "guest's moment, μB": 2.87, "relaxation volume, Å³": -0.9, "those distances in the perfect crystal, Å": {"Mo": [2.77, 2.77, 2.77, 2.77, 2.77, 2.77, 2.77, 2.77, 2.77, 2.77, 2.77, 2.77]}, "guest's distance from the site, Å": 0.0, "largest move of a host atom, Å": 0.02, "strain energy of the fixed cell, eV": 0.0, "atoms around the guest (x y z from it, Å)": "Mo 2.46 1.23 0.00; Mo -2.46 -1.23 0.00; Mo 0.00 -2.46 1.23; Mo 1.23 0.00 -2.46; Mo 0.00 -2.46 -1.23; Mo 2.46 -1.23 0.00; Mo 0.00 2.46 -1.23; Mo 1.23 0.00 2.46; Mo -1.23 0.00 2.46; Mo -1.23 0.00 -2.46; Mo 0.00 2.46 1.23; Mo -2.46 1.23 0.00"}}}, "compared": {"Mo-rich": {"lowest of these sites": {"r²SCAN": "Al site", "PBEsol": "Al site", "RPBE": "Al site", "optB86b-vdW": "Al site"}, "each route's highest saddle over the guest on its lowest site, eV": {"by Mo vacancies": {"r²SCAN": 6.85, "PBEsol": 6.55, "RPBE": 6.11, "optB86b-vdW": 6.26}}}, "Al-rich": {"lowest of these sites": {"r²SCAN": "Mo site", "PBEsol": "Mo site", "RPBE": "Mo site", "optB86b-vdW": "Mo site"}, "each route's highest saddle over the guest on its lowest site, eV": {"by Mo vacancies": {"r²SCAN": 5.87, "PBEsol": 5.83, "RPBE": 5.36, "optB86b-vdW": 5.58, "r²SCAN in VASP": 5.87}}}}, "notes_on_the_results": {"doubts": ["The route by Mo vacancies has doubts, which its own record lists."]}, "run_times": ["r²SCAN relaxation of the perfect supercell, in our DFT code (128 atoms): 73 s on 16 vCPUs (AMD EPYC).", "r²SCAN single points at the full cutoff, on the fine mesh with a search for lower electronic states, and on the coarse mesh, in our DFT code, 3 runs (128 atoms): 34 to 51 s each on one H100.", "single points in PBEsol, RPBE, optB86b-vdW, in our DFT code, 3 runs (128 atoms): 13 to 45 s each on one H100.", "relaxations of a reference crystal or molecule in each functional, in our DFT code, 8 runs (1 to 8 atoms): 6 to 29 s each on 8 vCPUs (AMD EPYC, Intel Xeon).", "a search for single sites' forms with the learned potential PET-MAD-S 1.6, which only proposes structures, 2 runs (128 atoms): 100 to 171 s each on 4 vCPUs (AMD EPYC, Intel Xeon).", "r²SCAN relaxations of one site, in our DFT code, 2 runs (128 atoms): 493 to 593 s each on 8 vCPUs (Intel Xeon 6975P-C)."]}